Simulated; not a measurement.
{"formula": "KCe(CO3)2", "space_group": "C2/c", "property": "band gap", "method": {"name": "HSE06, without phonons or spin–orbit coupling", "program": "dft", "known_error": "We have no test on such magnets, and in our tests on 44 magnetic insulators of 3d metals HSE06 missed the measured gap by 0.7 eV on average."}, "notes": ["Coordinates of k are in the reciprocal axes of the conventional cell.", "The remaining notes are on the crystal's structure and ground state.", "r²SCAN+U can choose the wrong magnetic order, or give one to a crystal that really has none."], "caution": "The crystal's structure or ground state is in some doubt; see the notes after the results.", "values": {"band_gap_eV": 4.42, "gap_type": "direct", "valence_top_at": "zone-boundary point k = (0, 1, 0)", "conduction_bottom_at": "zone-boundary point k = (0, 1, 0)", "least_direct_gap_eV": 4.42, "sizes_of_the_largest_moments_within_atomic_spheres_μB": {"Ce": 0.95}}, "structure": {"cell": {"a": 8.666, "b": 9.926, "c": 7.073, "beta": 111.35}, "sites": [["K", "4e", 0, 0.1309, 0.25], ["Ce", "4e", 0, 0.6044, 0.25], ["C", "8f", 0.2369, 0.3827, 0.2695], ["O", "8f", 0.0946, 0.3855, 0.1187], ["O", "8f", 0.1717, 0.2215, 0.6994], ["O", "8f", 0.2234, 0.0145, 0.6138]], "relaxed_in": "r²SCAN+U (U = 1 eV on Ce)", "starting_structure": "a calculated one from the Alexandria database"}, "ground_state": {"method": "r²SCAN+U", "program": "dft", "energy_above_hull_meV_per_atom": 0, "band_gap_eV": 2.04, "magnetic_order": "ferromagnetic", "kind_of_order_is_decided_in_this_method": false}, "notes_on_the_results": {"notes": ["Both edges belong to the majority spin.", "The remaining notes are on the crystal's structure and ground state.", "The magnetic order is undecided, since the lowest states are too close to rank with confidence.", "The gap depends on the order: in r²SCAN+U and on the same k-points, another state, with opposed spins and no net moment, has a gap that is 0.05 eV wider."]}, "run_times": {"this_property": ["HSE06 single point with band energies (20 atoms, 45 k-points, bands at 8 k-points, spin-polarised): 17 min on 16 vCPUs (Intel Xeon)."]}}